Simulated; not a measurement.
{"formula": "ScTi2Al", "space_group": "Cmcm", "property": "plasma frequency and Fermi velocity", "method": {"name": "r²SCAN", "program": "The DFT code and BoltzTraP2 26.3.1", "known_error": "In our tests on 28 metals, its plasma frequencies missed the measured ones by 13% in the median and were mostly too high, most of all in the magnets Fe and FeSn, at 1.7 and 2.6 times the measured."}, "notes": ["BoltzTraP2 interpolated the bands from 1424 irreducible k-points. The sums over the Fermi surface are at 300 K, without spin–orbit coupling. The plasma frequency is Drude's, unscreened. All electrons are taken to have one mean free path λ, which isn't calculated. Correlations that make electrons heavier are left out.", "These are the figures of the magnetic order that is given, and can change much with that order."], "caution": "The crystal's structure or ground state is in some doubt; see the notes after the results.", "structure": {"cell": {"a": 3.24, "b": 20.705, "c": 4.536}, "sites": [["Sc", "4c", 0, 0.2011, 0.25], ["Ti", "4c", 0, 0.5707, 0.25], ["Ti", "4c", 0, 0.9561, 0.25], ["Al", "4c", 0, 0.345, 0.25]], "relaxed_in": "r²SCAN", "starting_structure": "a calculated one from the Alexandria database"}, "values": {"plasma_frequency_eV": 1.69, "rms_fermi_velocity_1e5_m_per_s": 1.68, "resistivity_times_mean_free_path_1e-16_ohm_m2": 31.4, "lowest_plasma_frequency_eV": 1.62, "highest_plasma_frequency_eV": 1.76, "resistivity_times_mean_free_path_along_best_axis_1e-16_ohm_m2": 29.8, "resistivity_times_mean_free_path_along_worst_axis_1e-16_ohm_m2": 34.4}, "ground_state": {"method": "r²SCAN", "program": "dft", "energy_above_hull_meV_per_atom": 76, "magnetic_order": "antiferromagnetic"}, "notes_on_the_results": {"notes": ["The plasma frequency is 1.76 eV along a, 1.68 along c and 1.62 along b, with a root mean square of 1.69. On their own k-mesh, these sums have 0.74 states per eV and atom at the Fermi level.", "The resistivity times λ is 29.8 × 10⁻¹⁶ Ω m² along c, 30.4 along a and 34.4 along b, with a harmonic mean of 31.4.", "The remaining notes are on the crystal's structure and ground state.", "Only some starts reach its moments, and DFT often gives such a metal moments that the real one lacks, so this one's may not be real.", "In its magnetic order, a distortion strains the crystal by up to 0.2% and shifts atoms by up to 0.02 Å, which is averaged out in the structure that is given."]}, "run_times": {"this_property": ["r²SCAN single point with band energies, 9 runs (16 atoms, 320 k-points, spin-polarised): from 30 s (bands at 75 k-points) to 1.7 min (bands at 320 k-points) on 16 vCPUs, summing to 8.9 min.", "BoltzTraP2, band interpolation and Boltzmann transport, 4 runs (16 atoms, 24 bands): from 5 s (198 irreducible k-points) to 26 s (1,424 irreducible k-points) on 4 vCPUs (AMD EPYC), summing to 50 s.", "Together these used 2.4 vCPU-hours."]}}